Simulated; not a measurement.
{"formula": "MgSnSi4O10", "space_group": "P4/ncc", "property": "phonon spectrum", "method": {"name": "harmonic phonons by finite displacements in r²SCAN", "program": "Our DFT code for the forces and phonopy 4.13 for the interpolation, with our own scripts for the force constants and sums", "known_error": "In our tests of r²SCAN, 11 of 136 crystals with a measured structure had an imaginary mode, and in 7 crystals whose lowest mode was at 20i to 73i cm⁻¹, VASP's lay within 9 cm⁻¹ of it."}, "notes": ["The force constants are from frozen waves at 6 distinct wavevectors, on a superlattice that is at least 14 Å across.", "The LO–TO splitting is from Born charges and ε∞ found by perturbation theory in our DFT code with r²SCAN.", "The optical frequencies at Γ are without the shift of the longitudinal modes.", "The zone's boundary is listed only where a wave doubles the cell.", "The dispersion's lines are in the reciprocal axes of the conventional cell, and run from Γ up to the wave that doubles the primitive cell. A point with * is interpolated, which is least sure for the lowest branches, and can make a real mode imaginary. At ζ = 0 the longitudinal modes have their shift for that direction. Only the lowest and the highest modes are listed, and … stands for the rest.", "A negative frequency is an imaginary one.", "The values leave out spin–orbit coupling.", "The remaining notes are on the crystal's structure and ground state.", "The gap in r²SCAN is typically 20 to 30% too narrow, by our tests."], "caution": "Some of these results are doubtful; see the notes after them.", "values": {"has_imaginary_modes": true, "most_imaginary_frequency_cm-1": -46, "most_imaginary_at": "Z", "highest_frequency_cm-1": 1239, "optical_frequencies_at_gamma_cm-1": [-36, -34, 22, 37, 37, 38, 39, 39, 56, 56, 70, 72, 76, 76, 79, 79, 85, 85, 91, 99, 101, 119, 119, 120, 120, 120, 125, 136, 136, 143, 144, 144, 152, 157, 157, 157, 161, 169, 169, 187, 214, 218, 229, 229, 232, 232, 232, 244, 244, 248, 251, 251, 257, 259, 272, 273, 279, 279, 284, 284, 287, 287, 290, 300, 300, 301, 301, 311, 313, 313, 318, 329, 329, 331, 338, 342, 344, 344, 354, 355, 357, 358, 358, 359, 359, 362, 362, 362, 373, 373, 374, 374, 380, 380, 381, 399, 400, 400, 408, 423, 423, 426, 429, 431, 431, 431, 434, 437, 437, 439, 447, 447, 450, 452, 452, 452, 465, 469, 469, 480, 481, 488, 506, 511, 512, 515, 516, 560, 560, 561, 561, 584, 616, 635, 640, 664, 664, 670, 670, 752, 752, 756, 756, 769, 781, 783, 785, 795, 795, 914, 929, 937, 948, 948, 951, 953, 953, 963, 963, 966, 966, 987, 987, 993, 1001, 1081, 1081, 1085, 1085, 1085, 1085, 1088, 1088, 1089, 1089, 1150, 1150, 1155, 1155, 1160, 1163, 1165, 1167, 1170, 1170, 1176, 1179, 1179, 1238], "highest_longitudinal_frequency_at_gamma_cm-1": 1239, "frequencies_at_zone_boundary_cm-1": {"Z": [-46, -46, 12, 12, 12, 12, 36, 36, 50, 50, 50, 50, 58, 58, 74, 74, 82, 82, 82, 82, 90, 90, 91, 91, 120, 120, 120, 120, 132, 132, 139, 139, 141, 141, 141, 141, 157, 157, 163, 163, 163, 163, 213, 213, 214, 214, 230, 230, 230, 230, 248, 248, 248, 248, 256, 256, 259, 259, 282, 282, 282, 282, 284, 284, 298, 298, 301, 301, 301, 301, 310, 310, 316, 316, 316, 316, 340, 340, 346, 346, 355, 355, 355, 355, 360, 360, 360, 360, 361, 361, 374, 374, 374, 374, 379, 379, 383, 383, 401, 401, 404, 404, 427, 427, 427, 427, 431, 431, 434, 434, 440, 440, 440, 440, 442, 442, 461, 461, 463, 463, 463, 463, 484, 484, 493, 493, 513, 513, 523, 523, 560, 560, 560, 560, 622, 622, 637, 637, 667, 667, 667, 667, 754, 754, 754, 754, 776, 776, 784, 784, 795, 795, 919, 919, 946, 946, 950, 950, 950, 950, 965, 965, 965, 965, 989, 989, 1007, 1007, 1081, 1081, 1085, 1085, 1085, 1085, 1088, 1088, 1089, 1089, 1152, 1152, 1152, 1152, 1161, 1161, 1166, 1166, 1175, 1175, 1175, 1175, 1238, 1238], "R": [-42, -42, -42, -42, 53, 53, 53, 53, 77, 77, 77, 77, 82, 82, 82, 82, 94, 94, 94, 94, 114, 114, 114, 114, 121, 121, 121, 121, 138, 138, 138, 138, 143, 143, 143, 143, 152, 152, 152, 152, 191, 191, 191, 191, 209, 209, 209, 209, 235, 235, 235, 235, 249, 249, 249, 249, 266, 266, 266, 266, 279, 279, 279, 279, 294, 294, 294, 294, 306, 306, 306, 306, 313, 313, 313, 313, 329, 329, 329, 329, 350, 350, 350, 350, 365, 365, 365, 365, 376, 376, 376, 376, 380, 380, 380, 380, 403, 403, 403, 403, 410, 410, 410, 410, 431, 431, 431, 431, 440, 440, 440, 440, 442, 442, 442, 442, 463, 463, 463, 463, 477, 477, 477, 477, 496, 496, 496, 496, 538, 538, 538, 538, 597, 597, 597, 597, 657, 657, 657, 657, 724, 724, 724, 724, 759, 759, 759, 759, 784, 784, 784, 784, 932, 932, 932, 932, 957, 957, 957, 957, 970, 970, 970, 970, 982, 982, 982, 982, 1083, 1083, 1083, 1083, 1088, 1088, 1088, 1088, 1133, 1133, 1133, 1133, 1161, 1161, 1161, 1161, 1167, 1167, 1167, 1167, 1211, 1211, 1211, 1211], "X": [-40, -40, -36, -36, 39, 39, 53, 53, 73, 73, 82, 82, 84, 84, 86, 86, 91, 91, 96, 96, 112, 112, 116, 116, 119, 119, 123, 123, 131, 131, 138, 138, 143, 143, 144, 144, 148, 148, 162, 162, 188, 188, 195, 195, 204, 204, 214, 214, 231, 231, 242, 242, 245, 245, 252, 252, 261, 261, 270, 270, 277, 277, 282, 282, 292, 292, 293, 293, 299, 299, 306, 306, 318, 318, 320, 320, 323, 323, 337, 337, 349, 349, 351, 351, 363, 363, 365, 365, 374, 374, 376, 376, 378, 378, 379, 379, 402, 402, 404, 404, 408, 408, 417, 417, 430, 430, 431, 431, 439, 439, 440, 440, 442, 442, 444, 444, 461, 461, 462, 462, 472, 472, 482, 482, 495, 495, 497, 497, 533, 533, 543, 543, 596, 596, 599, 599, 647, 647, 664, 664, 724, 724, 725, 725, 757, 757, 761, 761, 783, 783, 784, 784, 928, 928, 937, 937, 953, 953, 960, 960, 967, 967, 972, 972, 982, 982, 982, 982, 1083, 1083, 1083, 1083, 1088, 1088, 1088, 1088, 1129, 1129, 1138, 1138, 1162, 1162, 1163, 1163, 1164, 1164, 1169, 1169, 1202, 1202, 1217, 1217], "A": [31, 31, 31, 31, 60, 60, 60, 60, 73, 73, 73, 73, 88, 88, 88, 88, 113, 113, 113, 113, 119, 119, 119, 119, 121, 121, 121, 121, 137, 137, 137, 137, 139, 139, 139, 139, 168, 168, 168, 168, 208, 208, 208, 208, 214, 214, 214, 214, 220, 220, 220, 220, 227, 227, 227, 227, 253, 253, 253, 253, 287, 287, 287, 287, 289, 289, 289, 289, 308, 308, 308, 308, 310, 310, 310, 310, 331, 331, 331, 331, 348, 348, 348, 348, 361, 361, 361, 361, 366, 366, 366, 366, 385, 385, 385, 385, 386, 386, 386, 386, 428, 428, 428, 428, 431, 431, 431, 431, 445, 445, 445, 445, 448, 448, 448, 448, 472, 472, 472, 472, 474, 474, 474, 474, 484, 484, 484, 484, 541, 541, 541, 541, 593, 593, 593, 593, 681, 681, 681, 681, 710, 710, 710, 710, 759, 759, 759, 759, 778, 778, 778, 778, 944, 944, 944, 944, 948, 948, 948, 948, 965, 965, 965, 965, 980, 980, 980, 980, 1085, 1085, 1085, 1085, 1088, 1088, 1088, 1088, 1133, 1133, 1133, 1133, 1168, 1168, 1168, 1168, 1186, 1186, 1186, 1186, 1189, 1189, 1189, 1189], "M": [38, 38, 41, 41, 66, 66, 68, 68, 69, 69, 70, 70, 72, 72, 88, 88, 99, 99, 114, 114, 116, 116, 121, 121, 122, 122, 125, 125, 130, 130, 142, 142, 143, 143, 150, 150, 159, 159, 174, 174, 202, 202, 210, 210, 213, 213, 214, 214, 222, 222, 222, 222, 226, 226, 231, 231, 244, 244, 261, 261, 275, 275, 286, 286, 292, 292, 296, 296, 304, 304, 306, 306, 310, 310, 314, 314, 324, 324, 339, 339, 347, 347, 351, 351, 357, 357, 360, 360, 366, 366, 368, 368, 380, 380, 381, 381, 387, 387, 395, 395, 425, 425, 427, 427, 431, 431, 435, 435, 439, 439, 446, 446, 449, 449, 454, 454, 466, 466, 471, 471, 475, 475, 478, 478, 483, 483, 484, 484, 538, 538, 544, 544, 589, 589, 597, 597, 671, 671, 690, 690, 708, 708, 713, 713, 755, 755, 763, 763, 778, 778, 778, 778, 940, 940, 945, 945, 950, 950, 952, 952, 959, 959, 969, 969, 979, 979, 980, 980, 1085, 1085, 1085, 1085, 1088, 1088, 1088, 1088, 1130, 1130, 1138, 1138, 1165, 1165, 1176, 1176, 1178, 1178, 1182, 1182, 1190, 1190, 1195, 1195]}, "dispersion_cm-1": {"(ζ, 0, 0)": {"ζ = 0": [-36, -34, 0, 0, 0, 22, 37, 37, 38, 39, 40, 56, 56, 70, 72, 76, 76, 79, 79, 85, 85, "…", 1170, 1176, 1179, 1179, 1219, 1238], "ζ = 1/4*": [-44, -39, -22, -21, 18, 25, 55, 58, 58, 59, 59, 65, 69, 76, 86, "…", 1175, 1185, 1194, 1215, 1232], "ζ = 7/24*": [-44, -39, -26, -26, 21, 30, 55, 59, 61, 62, 64, 71, 74, 77, 88, "…", 1175, 1188, 1198, 1213, 1230], "ζ = 1/2": [-40, -40, -36, -36, 39, 39, 53, 53, 73, 73, 82, 82, 84, 84, 86, 86, 91, 91, 96, 96, 112, 112, 116, 116, 119, 119, 123, 123, 131, 131, "…", 1163, 1163, 1164, 1164, 1169, 1169, 1202, 1202, 1217, 1217]}, "(ζ, ζ, 0)": {"ζ = 0": [-36, -34, 0, 0, 0, 22, 37, 37, 38, 39, 40, 56, 56, 70, 72, 76, 76, 79, 79, 85, 85, "…", 1170, 1176, 1179, 1179, 1219, 1238], "ζ = 5/24*": [-46, -36, -35, -25, 42, 48, 49, 49, 57, 60, 63, 70, 76, 78, 79, "…", 1182, 1186, 1188, 1210, 1228], "ζ = 1/4*": [-45, -37, -33, -28, 45, 53, 54, 56, 56, 68, 71, 74, 75, 77, 83, "…", 1183, 1188, 1190, 1207, 1224], "ζ = 1/2": [38, 38, 41, 41, 66, 66, 68, 68, 69, 69, 70, 70, 72, 72, 88, 88, 99, 99, 114, 114, 117, 117, 121, 121, 122, 122, 125, 125, 130, 130, "…", 1176, 1176, 1178, 1178, 1182, 1182, 1190, 1190, 1195, 1195]}, "(0, 0, ζ)": {"ζ = 0": [-36, -34, 0, 0, 0, 22, 37, 37, 38, 39, 39, 56, 56, 72, 73, 76, 76, 79, 79, 85, 85, 91, "…", 1167, 1170, 1170, 1179, 1179, 1238, 1239], "ζ = 1/4*": [-41, -41, 3, 3, 26, 26, 31, 33, 38, 43, 43, 56, 56, 69, 73, 77, 80, 80, 80, 84, 84, "…", 1167, 1171, 1171, 1178, 1178, 1238, 1239], "ζ = 1/2": [-46, -46, 12, 12, 12, 12, 36, 36, 50, 50, 50, 50, 58, 58, 74, 74, 82, 82, 82, 82, 90, 90, 91, 91, 120, 120, 120, 120, 132, 132, 139, 139, 141, 141, 141, 141, 157, 157, 163, 163, 163, 163, "…", 1152, 1152, 1152, 1152, 1161, 1161, 1166, 1166, 1175, 1175, 1175, 1175, 1238, 1238]}}, "density_of_states": {"bin_width_cm-1": 100, "percent_of_modes": [8, 12, 13, 16, 14, 4, 3, 6, 0, 8, 4, 7, 1], "percent_imaginary": 1.8}, "mean_frequency_cm-1": null, "zero_point_energy_meV_per_atom": null, "vibrational_entropy_J_per_K_mol_atoms": null, "isochoric_heat_capacity_J_per_K_mol_atoms": null}, "structure": {"origin_choice": 2, "cell": {"a": 7.45, "c": 14.754}, "sites": [["Mg", "4b", 0.75, 0.25, 0], ["Sn", "4c", 0.25, 0.25, 0.1219], ["Si", "16g", 0.0106, 0.6053, 0.1461], ["O", "8f", 0.5699, 0.4301, 0.25], ["O", "16g", 0.0095, 0.1813, 0.8702], ["O", "16g", 0.0359, 0.6593, 0.4247]], "relaxed_in": "r²SCAN", "starting_structure": "a calculated one from the Materials Project"}, "ground_state": {"method": "r²SCAN", "program": "our DFT code", "energy_above_hull_meV_per_atom": 99, "magnetic_order": "none"}, "notes_on_the_results": {"notes": ["There are imaginary modes at 4 of the 6 wavevectors that were calculated. The lowest calculated mode is 46i cm⁻¹ at Z. It has 97% of its kinetic energy on O. O moves furthest. So the crystal would distort at 0 K, unless zero-point motion prevents it. Heat can make such a structure stable, which harmonic phonons can't show.", "The sums over the modes don't count as values, since they need every mode to be real. With every imaginary mode, which is 1.8% of all, taken as a real one of the same size, the sums over the zone give a mean frequency of 488 cm⁻¹, a zero-point energy of 90.8 meV per atom, and at 298 K an entropy of 17.6 and a heat capacity of 16.3 J/(K·mol of atoms). The lowest gap in the spectrum runs from 795 to 914 cm⁻¹."]}, "run_times": {"this_property": ["Our DFT code, r²SCAN single point, 113 runs: from 25 s (64 atoms, 32 k-points) to 2.9 min (128 atoms, 16 k-points) on 16 vCPUs (Intel Xeon), summing to 2.6 h.", "Our DFT code, r²SCAN DFPT permittivity and Born charges with their ground state (64 atoms, 18 k-points, further k-points of its own for the field's response): 40 s on 16 vCPUs (Intel Xeon).", "phonopy, phonon spectrum and thermal properties from given force constants (64 atoms): 19 s on 4 vCPUs (AMD EPYC).", "phonopy, phonon density of states from given force constants (64 atoms): 3 s on 4 vCPUs (AMD EPYC).", "phonopy, phonon dispersion from given force constants (64 atoms): 2 s on 4 vCPUs (AMD EPYC).", "Together these used 42 vCPU-hours."]}}